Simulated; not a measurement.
{"subject": "Diffusion of one W adatom on Cu(100) with In in a quarter of its top layer", "series": ["Adatoms on Cu(100) with In in a quarter of its top layer, in which the adatom changes", "W adatoms on Cu(100), with a solute in a quarter of its top layer, in which the solute changes"], "substrate": "The cell has Cu₇₆In₄ and one adatom, in 10.07 × 10.07 Å at 90°, and is 22.6 Å high. It was cut from the fcc crystal (a = 3.561 Å in r²SCAN+rVV10), with close-packed rows along x, and its lowest 32 atoms are held. The added element's arrangement is a chosen model, p(2×2), and wasn't compared with others, such as mixed, clustered or misfitted ones. The clean slab was relaxed in each semilocal method, also from one random shake, which found nothing lower by over 0.02 eV. No other reconstruction was tried, whatever the real face does.", "method": {"r²SCAN+rVV10": "Plane-wave PAW in the DFT code, with a cutoff of 450 eV (the middle of a smooth one), 3 × 3 k-points centred on Γ, Gaussian smearing of 0.15 eV extrapolated to zero, and a dipole correction. Spin is collinear, with a free moment. Each site and saddle is converged to 0.03 eV/Å on DFT's own forces, and each saddle's DFT curvature along its path is negative or nearly zero, unless a doubt says otherwise. Forces had an SCF tolerance of 1e-6 eV an atom, which is looser than the default. Each energy had the default, and the program's search for lower electronic states. Its search took in a site that another search had found, and that proved lower in this method.", "PBEsol": "Converged in the same way at its own lattice constant (+0.1%), with a cutoff of 420 eV. r²SCAN+rVV10's points didn't give its barriers, so it had a search of its own, from those paths.", "RPBE": "Converged in the same way at its own lattice constant (+3.2%), with a cutoff of 420 eV. It had a search of its own, from r²SCAN+rVV10's paths.", "search": "The learned potential PET-MAD-S v1.6.0, corrected to this case's 70 r²SCAN+rVV10 points, proposed the structures. From 9 unlike places it found 2 sites and traced 9 paths between sites, and 6 exchanges with one surface atom, of which DFT followed the lowest if it came within about 0.6 eV of the hops. Every energy here is DFT's, but which sites a saddle joins, and the stability of each point in other directions, rest on that corrected potential.", "left_out": "The energies have no zero-point or thermal part, and no spin–orbit coupling. The cell is neutral, and the surface has no defects but those named."}, "known_errors": ["No measurement on a strained, capped, alloyed or partly covered metal was compared. Against 87 measured barriers on flat faces, mostly of metals, r²SCAN+rVV10's median error is 26% (0.08 eV), more often too high than too low, which misses our mark of 20%. Between cases that share an adatom or a substrate and differ by over 0.1 eV, it has the right order in 169 of 186 pairs, with a mean error of 47% of the mean difference. The measurements have errors too, and those of different laboratories sometimes differ severalfold. On the 67 that all three have, the median errors are 25% in r²SCAN+rVV10, 26% in PBEsol and 19% in RPBE.", "Against 26 measured adsorption energies of metal atoms, nearly all on metals, r²SCAN+rVV10's median error is 26% (0.53 eV; always guessing the measured median gives 15%), and it binds too strongly in 21. That misses our mark of 10%.", "A harder search from other starts, begun on another potential, was made for 24 random cases of this sort. It changed none of 31 barriers by over 0.03 eV, and 2 more had a value in only one of the searches. Rearranged structures are only met by chance, and it met one over 0.1 eV below the usual search's lowest in 1 of those cases. In one its lowest site was 1.6 eV (20%) higher.", "In 15 random cases on flat metals, two more layers with a finer k-mesh and more vacuum changed barriers by a mean of 0.01 eV (2% of their mean size) and at most 0.03 eV, and adsorption energies by a mean of 0.04 eV (1% or less of their mean size) and at most 0.14 eV. In 1 case the larger cell gave no barrier. In one more the two cells' lowest sites were unlike structures, 2.8 eV apart.", "In 11 random cases on flat metals, a wider cell changed barriers by a mean of 0.01 eV (3% of their mean size) and at most 0.07 eV, and adsorption energies by a mean of 0.04 eV (1% of their mean size) and at most 0.11 eV. In one more the two cells' lowest sites were unlike structures, 1.1 eV apart."], "meanings": "An adsorption energy is from the clean slab and the free atom, and is negative where the atom binds. A barrier for hopping is the highest saddle on the lowest route that was found from the adatom's lowest site to a copy of it, less that site's energy. A structure counts as rearranged, and not as a site, if an atom of the slab has left its place, or if the adatom lies over 2 Å below where it would touch the slab from above (by covalent radii).", "doubts": ["Some of these results are doubtful; see the notes after them."], "energies_eV": {"adsorption energy in the rearranged structure": {"r²SCAN+rVV10": -5.157}}, "not_found": ["The barrier for hopping in the easiest direction isn't given in PBEsol, as PBEsol's lowest route slides a whole endless row of the surface, which only so small a cell allows. That route's top lies 0.65 eV above the site.", "The barrier for hopping in the easiest direction isn't given in RPBE, as its search traced no route from its lowest known site. ", "The barrier for exchange with a surface atom isn't given in PBEsol, as PBEsol's lowest route slides a whole endless row of the surface, which only so small a cell allows. That route's top lies 0.08 eV above the site.", "The barrier for exchange with a surface atom isn't given in RPBE, as its search traced no route from its lowest known site. ", "The barrier for hopping in the easiest direction isn't given in r²SCAN+rVV10, as a structure that it uses has a whole endless row of the surface slid along, which only so small a cell allows.", "The barrier for exchange with a surface atom isn't given in r²SCAN+rVV10, as a structure that it uses has a whole endless row of the surface slid along, which only so small a cell allows.", "The adsorption energy isn't given in r²SCAN+rVV10 and PBEsol, as a structure that it uses has a whole endless row of the surface slid along, which only so small a cell allows.", "The adsorption energy isn't given in RPBE, as a site from another search is lower.", "The energy after an exchange from the adatom's lowest site isn't given in r²SCAN+rVV10, as a structure that it uses has a whole endless row of the surface slid along, which only so small a cell allows."], "sites_and_saddles_in_r²SCAN+rVV10": {"lowest site": {"nearest_neighbours_A": "1 Cu at 2.42, 1 Cu at 2.47, 1 Cu at 2.48, 2 In at 2.96", "height_over_the_clean_slab's_outermost_atom_A": 1.19, "most_displaced_atom_of_the_slab": "Cu, by 1.34 Å, with its neighbours 1 Cu at 2.34, 1 Cu at 2.39, 1 Cu at 2.40, 1 W at 2.42, 1 In at 2.58, 1 In at 2.63 Å", "adatom's_Hirshfeld_moment_muB": 2.85, "cell's_moment_muB": 3.05, "change_in_the_work_function_eV": -0.18, "atoms_around_the_adatom_A": "W 0.00 0.00 0.00; Cu -0.06 1.96 -1.42; Cu 1.32 -1.10 -1.78; Cu -1.29 -1.16 -1.77; In 2.46 1.35 -0.95; In -2.50 1.31 -0.89; Cu 0.02 0.25 -3.44; In 1.28 -3.63 -1.19"}, "saddle of the hop, whose barrier isn't given": {"energy_over_the_lowest_site_eV": 0.586, "place": "the site atop an atom", "nearest_neighbours_A": "1 Cu at 2.39, 2 In at 2.87", "height_over_the_clean_slab's_outermost_atom_A": 1.51, "most_displaced_atom_of_the_slab": "Cu, by 0.28 Å", "adatom's_Bader_charge_e": 0.15, "adatom's_Hirshfeld_moment_muB": 3.76, "cell's_moment_muB": 3.99, "change_in_the_work_function_eV": -0.27, "adatom's_rough_share_of_the_motion_along_the_path": 0.94, "atoms_around_the_adatom_A": "W 0.00 0.00 0.00; Cu 0.00 0.00 -2.39; In 2.54 0.00 -1.34; In -2.54 0.00 -1.33; Cu -0.01 2.46 -2.04; Cu -0.01 -2.47 -2.04; Cu 2.51 2.51 -2.10; Cu 2.51 -2.51 -2.10; Cu -2.53 2.51 -2.10; Cu -2.53 -2.51 -2.10"}, "saddle of the exchange, whose barrier isn't given": {"energy_over_the_lowest_site_eV": 0.081, "nearest_neighbours_A": "1 Cu at 2.43, 1 Cu at 2.49, 1 Cu at 2.54, 1 In at 2.79, 1 In at 2.91", "height_over_the_clean_slab's_outermost_atom_A": 1.08, "most_displaced_atom_of_the_slab": "In, by 1.34 Å, with its neighbours 1 Cu at 2.56, 1 Cu at 2.58, 1 Cu at 2.70, 1 W at 2.91, 1 Cu at 3.00 Å", "adatom's_Bader_charge_e": 0.22, "adatom's_Hirshfeld_moment_muB": 2.71, "cell's_moment_muB": 2.88, "change_in_the_work_function_eV": -0.16, "adatom's_rough_share_of_the_motion_along_the_path": 0.21, "atoms_around_the_adatom_A": "W 0.00 0.00 0.00; Cu 1.33 -0.99 -1.78; Cu -1.41 -1.24 -1.63; Cu -1.46 1.34 -1.59; In 1.06 2.41 -0.93; In 0.65 -2.83 -0.14; Cu -0.16 0.12 -3.38; Cu 3.39 1.27 -1.65; Cu -0.13 -2.44 -3.38"}, "end of the exchange": {"energy_over_the_lowest_site_eV": -1.564, "nearest_neighbours_A": "2 Cu at 2.51, 2 Cu at 2.52, 3 Cu at 2.60, 1 Cu at 2.61, 1 In at 2.80", "height_over_the_clean_slab's_outermost_atom_A": -0.45, "most_displaced_atom_of_the_slab": "In, by 2.48 Å, with its neighbours 1 Cu at 2.73, 1 Cu at 2.76, 1 Cu at 2.77, 1 W at 2.80 Å", "place": "in the place of the atom that it pushed out", "adatom's_Bader_charge_e": 0.39, "adatom's_Hirshfeld_moment_muB": 1.38, "cell's_moment_muB": 2.39, "change_in_the_work_function_eV": -0.03, "atoms_around_the_adatom_A": "W 0.00 0.00 0.00; Cu -2.51 0.00 -0.12; Cu 0.00 2.51 -0.12; Cu 2.52 0.00 -0.07; Cu 0.00 -2.52 -0.07; Cu 1.28 1.25 -1.88; Cu -1.25 -1.28 -1.88; Cu 1.28 -1.28 -1.88; Cu -1.27 1.27 -1.89; In 1.35 -1.36 2.04; Cu 2.51 2.50 -0.09; Cu -2.50 -2.51 -0.09; Cu -2.50 2.51 -0.10; Cu 2.56 -2.56 -0.09; Cu 0.01 -0.01 -3.67"}, "other site 1": {"energy_over_the_lowest_site_eV": 0.119, "place": "0.4 Å from a fourfold hollow", "nearest_neighbours_A": "1 Cu at 2.45, 1 Cu at 2.54, 1 Cu at 2.58, 1 In at 2.78", "height_over_the_clean_slab's_outermost_atom_A": 1.31, "most_displaced_atom_of_the_slab": "In, by 0.33 Å", "adatom's_Bader_charge_e": 0.2, "adatom's_Hirshfeld_moment_muB": 3.34, "cell's_moment_muB": 3.56, "change_in_the_work_function_eV": -0.3, "atoms_around_the_adatom_A": "W 0.00 0.00 0.00; Cu -1.01 -1.08 -1.95; Cu -0.80 1.52 -1.87; Cu 1.56 -0.91 -1.84; In 1.84 1.70 -1.19; Cu 0.36 0.27 -3.66; In -3.27 1.48 -1.19; In 1.60 -3.41 -1.24; Cu -3.49 -1.02 -1.90; Cu -0.91 -3.56 -1.90"}, "rearranged structure": {"energy_over_the_lowest_site_eV": -1.78, "place": "beneath the surface", "nearest_neighbours_A": "1 Cu at 2.53, 1 Cu at 2.56, 1 Cu at 2.57, 1 Cu at 2.58, 2 Cu at 2.60, 1 Cu at 2.61, 1 In at 2.75, 1 In at 2.77", "height_over_the_clean_slab's_outermost_atom_A": -0.45, "most_displaced_atom_of_the_slab": "Cu, by 2.52 Å, with its neighbours 1 Cu at 2.41, 1 Cu at 2.43, 1 Cu at 2.48, 2 Cu at 2.50, 1 Cu at 2.52, 1 Cu at 2.53, 1 W at 2.53, 1 In at 2.78 Å", "adatom's_Bader_charge_e": 0.32, "adatom's_Hirshfeld_moment_muB": 1.0, "cell's_moment_muB": 1.64, "change_in_the_work_function_eV": -0.05, "atoms_around_the_adatom_A": "W 0.00 0.00 0.00; Cu -0.02 -2.53 -0.12; Cu 2.56 0.00 -0.11; Cu -2.57 -0.01 -0.08; Cu -1.25 1.26 -1.87; Cu 1.26 1.28 -1.88; Cu 1.26 -1.25 -1.89; Cu -1.28 -1.26 -1.89; In 0.03 2.69 0.61; In -1.35 -1.35 2.01; Cu 2.42 -2.50 -0.09; Cu -2.47 2.47 -0.12; Cu 2.51 2.48 -0.12; Cu -2.50 -2.57 -0.10; Cu 0.00 0.00 -3.67"}}, "in_the_other_searches": {"PBEsol": {"lowest site": {"nearest_neighbours_A": "1 Cu at 2.36, 2 Cu at 2.41, 1 In at 2.89, 1 In at 2.90", "size_of_the_adatom's_moment_muB": 1.4}, "saddle of the easiest hop": {"nearest_neighbours_A": "1 Cu at 2.29, 1 Cu at 2.60, 1 In at 2.80", "size_of_the_adatom's_moment_muB": 2.27}}, "RPBE": {"saddle of the easiest hop": {"place": "the site atop an atom", "nearest_neighbours_A": "1 Cu at 2.42, 1 In at 2.90, 1 In at 2.91", "size_of_the_adatom's_moment_muB": 3.57}}}, "clean_surface": {"work_function_eV": {"r²SCAN+rVV10": 4.52, "PBEsol": 4.47, "RPBE": 4.18}, "top_layer's_d_band_centre_from_the_Fermi_level_eV": {"r²SCAN+rVV10": {"Cu": -2.74}}}, "free_atom": {"moment_muB": {"r²SCAN+rVV10": 6.0, "PBEsol": 6.0, "RPBE": 6.0}, "note": "Each is that method's lowest state, while the real atom has 4 unpaired electrons (by ASE's table)."}, "notes_on_the_results": {"doubts": ["r²SCAN+rVV10 converged on a lower minimum than the one given, which the search's last paths don't include, so it may have missed a lower site.", "The search met a structure in which the atom has gone beneath the surface, or displaced or reacted with its atoms, and which is 1.78 eV lower in r²SCAN+rVV10, 1.89 eV lower in PBEsol and 1.93 eV lower in RPBE. So any barriers are those of a metastable adatom, and the barrier to that structure, which wasn't calculated, may be lower.", "In r²SCAN+rVV10, PBEsol and RPBE a path between sites that is lower than the hop leads down into a rearranged structure, on the corrected potential. It wasn't counted as a hop, so the atom may well sink or react before it hops, and no rates are given.", "At the lowest site one of the slab's atoms has moved by 1.3 Å, so the adatom is partly embedded or the surface has buckled under it.", "The methods give the adatom unlike spins at its lowest site, with 2.9 μB in r²SCAN+rVV10, 1.4 μB in PBEsol and 3.0 μB in RPBE."]}, "run_times": ["r²SCAN+rVV10 relaxation of a bulk metal in the DFT code (1 atoms): 8 s on 8 vCPUs (AMD EPYC).", "r²SCAN+rVV10 relaxation of a clean slab (80 atoms): 386 s on 16 vCPUs (AMD EPYC).", "search for sites and paths on the learned potential PET-MAD-S v1.6.0 (81 atoms): 3,018 s on 8 vCPUs (AMD EPYC).", "r²SCAN+rVV10 single points that steer the search in the DFT code, 12 runs (81 atoms): 91 to 448 s each on 16 vCPUs (AMD EPYC, AMD EPYC 9755, Intel Xeon).", "search for sites and paths on the learned potential PET-MAD-S v1.6.0, corrected to the DFT points so far, 2 runs (81 atoms): 1,692 to 2,001 s each on 16 vCPUs (AMD EPYC).", "search for sites and paths on the learned potential PET-MAD-S v1.6.0, corrected to the DFT points so far, 22 runs (81 atoms): 713 to 2,747 s each on 8 vCPUs (AMD EPYC, Intel Xeon).", "r²SCAN+rVV10 points that settle a minimum, and its search for lower states, in the DFT code, 4 runs (81 atoms): 713 to 1,831 s each on 16 vCPUs (AMD EPYC 9755, Intel Xeon, Intel Xeon 6975P-C).", "r²SCAN+rVV10 points that settle a saddle, and its search for lower states, in the DFT code, 2 runs (81 atoms): 783 to 2,466 s each on 16 vCPUs (AMD EPYC, Intel Xeon).", "r²SCAN+rVV10 single point of a clean slab, with the search for lower states, in the DFT code (80 atoms): 474 s on 16 vCPUs (AMD EPYC).", "r²SCAN+rVV10 states of a free atom in the DFT code (1 atoms): 31 s on 8 vCPUs (AMD EPYC).", "r²SCAN+rVV10 single points for the adatom's vibrations in the DFT code, 2 runs (81 atoms): 799 to 830 s each on 16 vCPUs (AMD EPYC, Intel Xeon 6975P-C).", "PBEsol relaxation of a bulk metal in the DFT code (1 atoms): 7 s on 8 vCPUs (AMD EPYC).", "PBEsol relaxation of a clean slab, 2 runs (80 atoms): 17 to 238 s each on 16 vCPUs (AMD EPYC).", "PBEsol single point of a clean slab, with the search for lower states, in the DFT code (80 atoms): 228 s on 16 vCPUs (AMD EPYC).", "PBEsol states of a free atom in the DFT code (1 atoms): 13 s on 8 vCPUs (AMD EPYC).", "PBEsol points that settle a minimum, and its search for lower states, in the DFT code, 3 runs (81 atoms): 603 to 1,000 s each on 16 vCPUs (AMD EPYC, AMD EPYC 9755, Intel Xeon).", "PBEsol points that settle a saddle, and its search for lower states, in the DFT code, 4 runs (81 atoms): 510 to 853 s each on 16 vCPUs (AMD EPYC 9755, Intel Xeon).", "PBEsol single points that steer the search in the DFT code, 8 runs (81 atoms): 86 to 362 s each on 16 vCPUs (AMD EPYC, AMD EPYC 9755, Intel Xeon, Intel Xeon Platinum 8259CL).", "RPBE relaxation of a bulk metal in the DFT code (1 atoms): 6 s on 8 vCPUs (AMD EPYC).", "RPBE relaxation of a clean slab, 2 runs (80 atoms): 23 to 231 s each on 16 vCPUs (AMD EPYC).", "RPBE single point of a clean slab, with the search for lower states, in the DFT code (80 atoms): 219 s on 16 vCPUs (AMD EPYC).", "RPBE states of a free atom in the DFT code (1 atoms): 13 s on 8 vCPUs (AMD EPYC).", "RPBE points that settle a minimum, and its search for lower states, in the DFT code (81 atoms): 422 s on 16 vCPUs (Intel Xeon).", "RPBE points that settle a saddle, and its search for lower states, in the DFT code, 2 runs (81 atoms): 688 to 1,063 s each on 16 vCPUs (AMD EPYC 9755, Intel Xeon 6975P-C).", "r²SCAN+rVV10 points that settle a saddle, and its search for lower states, in the DFT code, 3 runs (81 atoms): 52 to 65 s each on one H100.", "r²SCAN+rVV10 points that settle a minimum, and its search for lower states, in the DFT code, 5 runs (81 atoms): 46 to 77 s each on one H100.", "PBEsol points that settle a saddle, and its search for lower states, in the DFT code, 3 runs (81 atoms): 41 to 45 s each on one H100.", "PBEsol single points that steer the search in the DFT code, 9 runs (81 atoms): 14 to 24 s each on one H100.", "PBEsol points that settle a minimum, and its search for lower states, in the DFT code, 4 runs (81 atoms): 42 to 68 s each on one H100.", "RPBE points that settle a saddle, and its search for lower states, in the DFT code, 2 runs (81 atoms): 44 to 46 s each on one H100.", "RPBE points that settle a minimum, and its search for lower states, in the DFT code, 4 runs (81 atoms): 34 to 76 s each on one H100.", "r²SCAN+rVV10 single points for the adatom's vibrations in the DFT code (81 atoms): 34 s on one H100.", "search for sites and paths on the learned potential PET-OMat-S v1.0.0, corrected to the DFT points so far, 4 runs (81 atoms): 376 to 1,137 s each on 8 vCPUs (AMD EPYC, Intel Xeon).", "RPBE single points that steer the search in the DFT code, 4 runs (81 atoms): 16 to 23 s each on one H100."]}